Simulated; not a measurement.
{"series": "Responses to fields and strains: Fluorite oxides with 2 Ti on cation sites, in a cell of 32 formula units, as a (111) film at +3% strain", "what_changes": "the host", "about": "These values are gathered from the members' own records, and the series may have further members that aren't given here. A pair of members is compared in the methods that have both. The methods disagree on it if two put it in opposite orders, each by more than any stated margin, and it's otherwise too close to tell if one is within that margin. Signs are counted likewise. A percentage is null where the mean size is within the margin. Agreement between methods doesn't show that they're right.", "quantities": [{"quantity": "the polar phase's static permittivity normal to the film", "methods_and_checks": ["DFT, for one domain at 0 K, from structures that the learned potential PET-MAD proposed. Each functional has its own relaxations. Against measurements, the static permittivity of stress-free cells in r²SCAN+rVV10 had errors of −31 to +145% (8 values) in HfO2 and its alloys and −11 to +27% (6 values) in ZrO2 and its alloys."], "members": [{"member": "Hf0.5Zr0.5O2", "note": "Its own record lists a doubt. The polar phase's ions don't respond linearly to fields of ±1 MV/cm in r²SCAN+rVV10, so its linear values may hold only for much smaller ones. The polar phase's ions don't respond linearly to strains of ±0.5% in r²SCAN+rVV10, so its linear values may hold only for much smaller ones.", "r²SCAN+rVV10": 35.9, "LDA": 30.8}, {"member": "HfO2", "note": "Its own record lists a doubt. The polar phase's ions don't respond linearly to fields of ±1 MV/cm in r²SCAN+rVV10, so its linear values may hold only for much smaller ones. The polar phase's ions don't respond linearly to strains of ±0.5% in r²SCAN+rVV10, so its linear values may hold only for much smaller ones.", "r²SCAN+rVV10": 27.6, "LDA": 26.4}, {"member": "ZrO2", "note": "In r²SCAN+rVV10 the polar cell lies 27% of the way from the pure phase to the tetragonal phase, so its piezoelectric constants can be far from an undistorted one's.", "r²SCAN+rVV10": 38.2, "LDA": 37.3}], "agreement": {"margin": 0.4, "LDA against r²SCAN+rVV10": {"on_each_member's_sign": {"agree": 3, "disagree": 0}, "on_each_pair's_order": {"agree": 3, "disagree": 0}, "mean_difference": -2.4, "mean_absolute_difference_as_percent_of_the_mean_size": 7.1, "mean_absolute_difference_in_changes_between_members_as_percent_of_their_mean_size": 39.6}}}, {"quantity": "the polar phase's e33, in C/m²", "methods_and_checks": ["DFT, for one domain at 0 K, from structures that the learned potential PET-MAD proposed. Each functional has its own relaxations. Signs are for an axis along the polarisation, as counted from the fluorite structure. This quantity wasn't checked against measurements in HfO2 or ZrO2."], "members": [{"member": "Hf0.5Zr0.5O2", "note": "Its own record lists a doubt. The polar phase's ions don't respond linearly to fields of ±1 MV/cm in r²SCAN+rVV10, so its linear values may hold only for much smaller ones. The polar phase's ions don't respond linearly to strains of ±0.5% in r²SCAN+rVV10, so its linear values may hold only for much smaller ones.", "r²SCAN+rVV10": -4.78, "LDA": -2.36}, {"member": "HfO2", "note": "Its own record lists a doubt. The polar phase's ions don't respond linearly to fields of ±1 MV/cm in r²SCAN+rVV10, so its linear values may hold only for much smaller ones. The polar phase's ions don't respond linearly to strains of ±0.5% in r²SCAN+rVV10, so its linear values may hold only for much smaller ones.", "r²SCAN+rVV10": -3.24, "LDA": -2.13}, {"member": "ZrO2", "note": "In r²SCAN+rVV10 the polar cell lies 27% of the way from the pure phase to the tetragonal phase, so its piezoelectric constants can be far from an undistorted one's.", "r²SCAN+rVV10": -2.88, "LDA": -2.79}], "agreement": {"margin": 0.015, "LDA against r²SCAN+rVV10": {"on_each_member's_sign": {"agree": 3, "disagree": 0}, "on_each_pair's_order": {"agree": 1, "disagree": 2}, "mean_difference": 1.21, "mean_absolute_difference_as_percent_of_the_mean_size": 33.2, "mean_absolute_difference_in_changes_between_members_as_percent_of_their_mean_size": 122.6}}}, {"quantity": "the polar phase's d33 with its plane clamped, in pm/V", "methods_and_checks": ["DFT, for one domain at 0 K, from structures that the learned potential PET-MAD proposed. Each functional has its own relaxations. Signs are for an axis along the polarisation, as counted from the fluorite structure. This quantity wasn't checked against measurements in HfO2 or ZrO2."], "members": [{"member": "Hf0.5Zr0.5O2", "note": "Its own record lists a doubt. The polar phase's softest strain has a modulus of 33 GPa in r²SCAN+rVV10 and 81 GPa in LDA, so the constants d that involve it are uncertain. The polar phase's ions don't respond linearly to fields of ±1 MV/cm in r²SCAN+rVV10, so its linear values may hold only for much smaller ones. The polar phase's ions don't respond linearly to strains of ±0.5% in r²SCAN+rVV10, so its linear values may hold only for much smaller ones.", "r²SCAN+rVV10": 8.25, "LDA": 2.67}, {"member": "HfO2", "note": "Its own record lists a doubt. The polar phase's ions don't respond linearly to fields of ±1 MV/cm in r²SCAN+rVV10, so its linear values may hold only for much smaller ones. The polar phase's ions don't respond linearly to strains of ±0.5% in r²SCAN+rVV10, so its linear values may hold only for much smaller ones.", "r²SCAN+rVV10": 0.45, "LDA": 1.44}, {"member": "ZrO2", "note": "In r²SCAN+rVV10 the polar cell lies 27% of the way from the pure phase to the tetragonal phase, so its piezoelectric constants can be far from an undistorted one's.", "r²SCAN+rVV10": 5.96, "LDA": 6.62}], "agreement": {"margin": 0.05, "LDA against r²SCAN+rVV10": {"on_each_member's_sign": {"agree": 3, "disagree": 0}, "on_each_pair's_order": {"agree": 2, "disagree": 1}, "mean_difference": -1.31, "mean_absolute_difference_as_percent_of_the_mean_size": 49.3, "mean_absolute_difference_in_changes_between_members_as_percent_of_their_mean_size": 84.2}}}, {"quantity": "the tetragonal phase's static permittivity normal to the film, with its fourfold axis at about 55° to the film's normal", "methods_and_checks": ["DFT, for one domain at 0 K, from structures that the learned potential PET-MAD proposed. Each functional has its own relaxations. Against measurements, the static permittivity of stress-free cells in r²SCAN+rVV10 had errors of −31 to +145% (8 values) in HfO2 and its alloys and −11 to +27% (6 values) in ZrO2 and its alloys."], "members": [{"member": "Hf0.5Zr0.5O2", "note": "In every method the tetragonal cell has distorted with the cell's own period, and only 23 to 50% of the Hf and Zr that could have eight bonds keep them. That can halve its permittivity.", "r²SCAN+rVV10": 27.9, "r²SCAN": 29.2, "PBEsol": 28.6, "LDA": 26.2}, {"member": "HfO2", "note": "In every method the tetragonal cell has distorted with the cell's own period, and only 33 to 40% of the Hf and Zr that could have eight bonds keep them. That can halve its permittivity.", "r²SCAN+rVV10": 26.3, "r²SCAN": 26.4, "PBEsol": 27.6, "LDA": 26.5}, {"member": "ZrO2", "note": "In every method the tetragonal cell has distorted with the cell's own period, and only 33 to 60% of the Hf and Zr that could have eight bonds keep them. That can halve its permittivity.", "r²SCAN+rVV10": 29.4, "r²SCAN": 32.4, "PBEsol": 30.6, "LDA": 27.9}], "agreement": {"margin": 0.3, "all methods": {"on_each_member's_sign": {"agree": 3, "disagree": 0}, "on_each_pair's_order": {"agree": 2, "disagree": 0, "too_close_to_tell": 1}}, "r²SCAN against r²SCAN+rVV10": {"on_each_member's_sign": {"agree": 3, "disagree": 0}, "on_each_pair's_order": {"agree": 3, "disagree": 0}, "mean_difference": 1.47, "mean_absolute_difference_as_percent_of_the_mean_size": 5.3, "mean_absolute_difference_in_changes_between_members_as_percent_of_their_mean_size": 93.5}, "PBEsol against r²SCAN+rVV10": {"on_each_member's_sign": {"agree": 3, "disagree": 0}, "on_each_pair's_order": {"agree": 3, "disagree": 0}, "mean_difference": 1.07, "mean_absolute_difference_as_percent_of_the_mean_size": 3.8, "mean_absolute_difference_in_changes_between_members_as_percent_of_their_mean_size": 19.4}, "LDA against r²SCAN+rVV10": {"on_each_member's_sign": {"agree": 3, "disagree": 0}, "on_each_pair's_order": {"agree": 2, "disagree": 0, "too_close_to_tell": 1}, "mean_difference": -1.0, "mean_absolute_difference_as_percent_of_the_mean_size": 4.1, "mean_absolute_difference_in_changes_between_members_as_percent_of_their_mean_size": 61.3}}}, {"quantity": "the monoclinic phase's static permittivity normal to the film, with its long axis (when stress-free) at about 55° to the film's normal, its twofold axis at about 55° to the film's normal and the normal within its obtuse angle", "methods_and_checks": ["DFT, for one domain at 0 K, from structures that the learned potential PET-MAD proposed. Each functional has its own relaxations. Against measurements, the static permittivity of stress-free cells in r²SCAN+rVV10 had errors of −31 to +145% (8 values) in HfO2 and its alloys and −11 to +27% (6 values) in ZrO2 and its alloys."], "members": [{"member": "Hf0.5Zr0.5O2", "r²SCAN+rVV10": 21.8, "r²SCAN": 22.2, "PBEsol": 22.7, "LDA": 21.4}, {"member": "HfO2", "r²SCAN+rVV10": 20.4, "r²SCAN": 20.8, "PBEsol": 21.3, "LDA": 20.3}, {"member": "ZrO2", "r²SCAN+rVV10": 23.4, "r²SCAN": 23.8, "PBEsol": 24.2, "LDA": 22.6}], "agreement": {"margin": 0.2, "all methods": {"on_each_member's_sign": {"agree": 3, "disagree": 0}, "on_each_pair's_order": {"agree": 3, "disagree": 0}}, "r²SCAN against r²SCAN+rVV10": {"on_each_member's_sign": {"agree": 3, "disagree": 0}, "on_each_pair's_order": {"agree": 3, "disagree": 0}, "mean_difference": 0.4, "mean_absolute_difference_as_percent_of_the_mean_size": 1.8, "mean_absolute_difference_in_changes_between_members_as_percent_of_their_mean_size": 0.0}, "PBEsol against r²SCAN+rVV10": {"on_each_member's_sign": {"agree": 3, "disagree": 0}, "on_each_pair's_order": {"agree": 3, "disagree": 0}, "mean_difference": 0.867, "mean_absolute_difference_as_percent_of_the_mean_size": 4.0, "mean_absolute_difference_in_changes_between_members_as_percent_of_their_mean_size": 3.3}, "LDA against r²SCAN+rVV10": {"on_each_member's_sign": {"agree": 3, "disagree": 0}, "on_each_pair's_order": {"agree": 3, "disagree": 0}, "mean_difference": -0.433, "mean_absolute_difference_as_percent_of_the_mean_size": 2.0, "mean_absolute_difference_in_changes_between_members_as_percent_of_their_mean_size": 23.3}}}]}